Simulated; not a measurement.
{"fragment": "H2", "formula": "H2", "covered_by": "F*, 20 in the cell, or 12.7 a nm²", "face": "IrSi(011)", "about": "Part of a network of reactions for the thermal atomic layer deposition of IrSi on itself. The slab was cut from the crystal at rev-vdW-DF2's lattice (a = 5.556, b = 3.295, c = 6.265 Å), and is 7.4 Å thick, with its lowest 50% of atoms held and Si outermost. In rev-vdW-DF2 it had the lowest surface energy, by only 1 to 3%, of 38 endings of 9 low-index faces that aren't polar, each in its smallest cell, at chemical potentials midway between those of the film's equilibria with its two neighbouring solids. In rev-vdW-DF2's tests of this slab with Cl, CO and an adatom, a finer k-mesh than the energies' moved an energy of adsorption by up to 0.03 eV (1.6%), and more held layers by 0.07 eV (4.1%), where the percentages are of those energies' mean size.", "method": "Plane-wave PAW DFT in our DFT code. rev-vdW-DF2 made the structures and vibrations, from starts that learned potentials proposed, and r²SCAN+rVV10, optB88-vdW and RPBE are single points on those structures. optB88-vdW is close kin to rev-vdW-DF2, so their agreement shows little. RPBE has no dispersion, so it binds large fragments too weakly, to the slab and to each other. A star marks what is adsorbed. Energies are electronic, with no zero-point energy unless they say so. PET-MAD ran with D3 dispersion. The slab is Ir48Si48, with its lowest 48 atoms held, in a cell of 1.57 nm² by 25 Å, with a dipole correction. Its k-mesh is 2×2 shifted for structures and 2×2 shifted for energies, which are extrapolated from a Gaussian smearing of 0.2 eV. Each energy had a search for lower electronic states. rev-vdW-DF2's also tested for a magnet, and the other methods have spin only where it found one. In a bond or a structure the slab's atoms are marked (s) and the layer's (l), and z is from the slab's highest atom under the layer alone. Atoms count as bonded within 1.22 times the sum of their covalent radii plus 0.1 Å, and hollows of different stacking aren't told apart. Wavenumbers are with the slab held still, so by the reduced mass the stretch of a bond to one of its atoms is too low, by up to about half where that atom is much the lighter. The layer is held still too, so the stretch of a heavy atom's bond to one of its light atoms can be several times too low. The layer's copies are spectators, and whatever the equation names is added to them. Every structure has that same count, which stay whole on the slab but are arranged anew, and its energy is taken against the layer alone, as its own search arranged it, which needn't be the lowest way. What is added can squeeze the spectators into the rest of a small cell, which can cost more than on a wide face at this coverage. Only a metal atom that is added, bare or in a complex, may bond to spectators, and not if one of its ligands is their like. Any other bond to one counts as another species, and so as another step. Whether such a layer would form, or last at a process's temperature, isn't tested here.", "the_layer_alone_in_rev-vdW-DF2": {"copies_by_their_bonds": {"F to 1 Si": 14, "F to 1 Ir and 1 Si": 6}, "it_rebuilds_the_face": "It moves atoms of the slab by up to about 1.6 Å."}, "known_errors": ["Against 9 binding energies of H, O and small molecules on Ru, Rh and Ir, derived from measurements, the mean absolute error was 0.33 eV (29% of the mean size) in rev-vdW-DF2, 0.49 (43%) in r²SCAN+rVV10, 0.33 (29%) in optB88-vdW and 0.29 (25%) in RPBE. In rev-vdW-DF2, all of them were too strong. RPBE's error is mostly that of NH₃ and two alkanes, which it binds too weakly or not at all. In rev-vdW-DF2, 7 differences between them of over 0.2 eV (0.61 on average) were 25% off, and 100% had the right sign. So rev-vdW-DF2 missed our pass mark (0.2 eV and 25%, with differences under 50% off and 85% right in sign). Trends between faces are barely tested. No measured case had a halogen, a precursor or a large ligand, or was on Mo or a compound.", "That check is of clean faces. Among spectators only two values were checked, water's binding among O on Ru and CO's barrier to burning among O on Rh (with 0.44 of a layer, against the measured 0.5), and the mean absolute error was 0.18 eV (20% of the mean size) in rev-vdW-DF2, 0.33 (37%) in r²SCAN+rVV10, 0.18 (21%) in optB88-vdW and 0.27 (30%) in RPBE. These are too few for a pass.", "A lower arrangement may exist. A fragment that is no step's reactant has seldom had such a start.", "Of 161 random states and tops on covered faces, a search twice as long from another seed found one lower by over 0.1 eV for 29 (18%), by 1.12 eV at most, and only a higher one for 25. It found one for 1 of the 2 that had none.", "In 14 random cases with no spin in the narrower cells, VASP's r²SCAN+rVV10 gave the saddles' heights over their two ends within 0.008 eV of this program's on average (1.0% of their mean size), and 0.04 eV at worst."], "search": "The learned potential PET-MAD relaxed 112 starts, and then 96 changes to the lowest. The starts were docked on the surface, as PET-MAD doesn't keep the free molecule whole. Some were set aside, as one of the slab's atoms left its site (80 starts); it broke up (4 starts); it left the surface (2 starts); it bonded to a spectator (1 start). Another learned potential relaxed the lowest again. DFT relaxed 6 of the proposed structures.", "reaction": "H2(g) → H2*", "its_energy_eV": {"covered": {"rev-vdW-DF2": -0.05, "r²SCAN+rVV10": -0.04, "optB88-vdW": -0.07, "RPBE": 0.0, "range": "0.07 eV, of values near zero (0.03 eV without RPBE)", "signs": "too near zero to tell"}, "clean": {"rev-vdW-DF2": -0.06, "r²SCAN+rVV10": -0.07, "optB88-vdW": -0.07, "RPBE": 0.02}}, "rise_from_the_clean_face_eV": {"rev-vdW-DF2": 0.01, "r²SCAN+rVV10": 0.03, "optB88-vdW": 0.0, "RPBE": -0.02, "range": "0.05 eV, of values near zero (0.03 eV without RPBE)", "signs": "too near zero to tell"}, "in_rev-vdW-DF2": {"bonded": "it lies clear of the slab", "bonded_on_the_clean_face": "no bond to the slab", "bonds_to_the_slab_Å": "none, and the nearest contact is 4.09 Å", "own_bonds_Å": {"H1–H2": 0.75}, "bader_charge_e": 0.01, "bader_charges_e": {"H1": -0.01, "H2": 0.01}, "work_function_eV": {"the_layer_alone": 6.82, "with_it": 6.83}, "wavenumbers_cm-1": "45i 68 100 114 134 4297", "to_the_nearest_spectators_Å": ["H2–F(l) 2.89", "H2–F(l) 3.00", "H2–F(l) 3.00"], "structure_Å": "H1 0.00 0.00 3.54; H2 -0.15 0.52 3.01; F(l) -1.97 2.14 1.47; F(l) 0.85 1.92 0.56; F(l) 0.54 -0.95 0.49"}, "doubts": ["Some of these results are doubtful; see the notes after them."], "notes_on_the_results": {"doubts": ["H2*, with the layer, moves an atom of the slab by about 1.9 Å, so it doesn't simply lie on the face as that was cut.", "In rev-vdW-DF2 3 of 6 starts of H2* didn't stay as they were. The lowest of those moved an atom of the surface by 2.4 Å, 0.75 eV below the given state, which may be short-lived.", "The layer itself may not last. In rev-vdW-DF2 a structure of it in which one of the slab's atoms left its site lay 0.42 eV lower, and was set aside."]}, "run_times": ["a search for a fragment's layers with the learned potential PET-MAD (120 atoms): 2,787 s on 16 vCPUs (AMD EPYC).", "anneals by molecular dynamics, and relaxations with a learned potential, and not DFT (116 atoms): 108 s on one shared H100.", "relaxations with a learned potential, and not DFT, 2 runs (116 to 118 atoms): 1 to 3 s each on one shared H100.", "rev-vdW-DF2 relaxation of a slab in our DFT code, 11 runs (116 to 118 atoms): 73 to 1,862 s each on 16 vCPUs (AMD EPYC, Intel Xeon).", "rev-vdW-DF2 single point on a slab in our DFT code, with a search for lower electronic states, 6 runs (116 to 118 atoms): 49 to 441 s each on 16 vCPUs (AMD EPYC, Intel Xeon).", "a search for a fragment's poses with the learned potential PET-MAD (98 atoms): 167 s on 16 vCPUs (AMD EPYC).", "a search for a fragment's poses among spectators with the learned potential PET-MAD (118 atoms): 1,761 s on 16 vCPUs (Intel Xeon).", "r²SCAN+rVV10 single point on a slab in our DFT code, with a search for lower electronic states, 3 runs (116 to 118 atoms): 224 to 322 s each on 16 vCPUs (AMD EPYC, Intel Xeon).", "optB88-vdW single point on a slab in our DFT code, with a search for lower electronic states, 3 runs (116 to 118 atoms): 39 to 41 s each on 16 vCPUs (AMD EPYC).", "RPBE single point on a slab in our DFT code, with a search for lower electronic states, 3 runs (116 to 118 atoms): 34 to 47 s each on 16 vCPUs (AMD EPYC).", "rev-vdW-DF2 force constants of an adsorbate by finite differences in our DFT code (118 atoms): 350 s on 16 vCPUs (AMD EPYC)."]}